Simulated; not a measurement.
{"formula": "PtP2S6", "space_group": "R3", "property": "refractive index and optical absorption", "method": {"name": "r²SCAN+rVV10 by independent particles, moved to HSE06's gap, without excitons, local fields, phonons or spin–orbit coupling", "program": "dft", "known_error": "In our tests on 54 crystals with direct gaps over 1.2 eV, it missed the refractive index measured below the gap by 3% on average, while Abbe numbers were about a quarter too high, and absorption near the edge was often only half the measured."}, "notes": ["Local fields would lower the index and the absorption most for light polarised perpendicular to its layers. In our tests on four layered semiconductors, that index less the one within the layers was 0.2 to 0.6 too high, so a large birefringence may be half the real one, and a small one many times too small or of the wrong sign. If p, d or f levels of Pt form a band edge, spin–orbit coupling mixes them, which can brighten a weak or forbidden transition, though not one that parity forbids.", "The onsets share the error of HSE06's gap. In our tests on nine compounds of Pd, Pt or Ir without moments, none an oxide, fluoride or chloride, HSE06 missed the measured gap by 0.3 eV on average, either way.", "Coordinates of k are in the reciprocal axes of the conventional cell.", "The remaining notes are on the crystal's structure and ground state.", "The gap in r²SCAN+rVV10 is typically 20 to 30% too narrow, by our tests."], "values": {"refractive_index_at_long_wavelengths": 2.98, "electronic_permittivity": 8.86, "refractive_index_at_589_nm": 3.8, "refractive_index_at_589_nm_by_polarisation": {"across c": 4.06, "along c": 3.22}, "birefringence_at_long_wavelengths": 0.459, "birefringence_at_589_nm": 0.84, "abbe_number": null, "onset_of_direct_absorption_at_1_per_μm_eV": 2.22, "onset_above_band_gap_eV": 0.12, "onset_of_direct_absorption_at_10_per_μm_eV": 2.26, "direct_absorption_at_589_nm_per_μm": 0, "efficiency_of_an_ideal_solar_cell_0.5_μm_thick_by_direct_absorption_percent": 17.0}, "structure": {"cell": {"a": 5.783, "c": 19.285}, "sites": [["Pt", "3a", 0, 0, 0], ["P", "3a", 0, 0, 0.2767], ["P", "3a", 0, 0, 0.3889], ["S", "9b", 0, 0.3185, 0.0812], ["S", "9b", -0.0016, 0.6808, 0.9187]], "relaxed_in": "r²SCAN+rVV10", "starting_structure": "a guess, made by putting other elements into another crystal's structure, and relaxing or resizing it with learned potentials"}, "ground_state": {"method": "r²SCAN+rVV10", "program": "dft", "energy_above_hull_meV_per_atom": 8, "magnetic_order": "none"}, "notes_on_the_results": {"notes": ["Every transition is moved up by 0.67 eV, which makes the least direct gap 2.22 eV, as in HSE06. The band gap in HSE06 is 2.09 eV, and without phonons nothing is absorbed between the two.", "The transition across r²SCAN+rVV10's least direct gap, at a point near k = (0.39, −0.22, 1.19), is weak: its Kane energy 2|p|²/m is 0.23 eV, as a mean over polarisations (0.33 across c and 0.03 along c). The first transition at that point whose mean Kane energy is 1 eV or more lies 2.10 eV higher. But absorption is strong just above that gap, so the transition across the least direct gap doesn't describe the edge.", "Up to 9 eV, the mean ε₂, smoothed by 0.1 eV, has 5 peaks, of which the lowest in energy and the most prominent are 12 at 2.7 eV, 7.3 at 5.2 eV, 8.3 at 5.8 eV and 8.4 at 6.9 eV.", "The mean index rises by 0.4036 from 656 to 486 nm, for an Abbe number of 7.0, which doesn't count, since the crystal absorbs at or near those wavelengths.", "Sunlight (AM1.5G) offers 12.6 mA/cm² above the band gap of 2.09 eV, of which a film 500 nm thick on a mirror, with no reflection at its front, absorbs 10.3 by direct transitions. With only the radiative loss of a perfect absorber with that gap, a film's efficiency would be 17.0%.", "The remaining notes are on the crystal's structure and ground state.", "An estimate puts this formula's other structure higher. It rests on a stored DFT result in the DFT code's r²SCAN, shifted by a fit to the scale of the DFT code's r²SCAN+rVV10. Only the shift depends on a structure that a learned potential relaxed."]}, "run_times": {"this_property": ["HSE06 single point with band energies (9 atoms, 98 k-points, bands at 6 k-points): 29 s on 16 vCPUs (AMD EPYC).", "r²SCAN+rVV10 single point with independent-particle optics (9 atoms, 100 k-points, 73 bands, k·p interpolation between the k-points): 27 s on 4 vCPUs (AMD EPYC).", "r²SCAN+rVV10 single point with independent-particle optics (9 atoms, 100 k-points, 1 k-point for the optics, 21 empty bands): 29 s on 4 vCPUs (AMD EPYC).", "Together these used 11 vCPU-minutes."]}}